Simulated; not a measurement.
{"formula": "BaEuAu2", "space_group": "Pmn2_1", "property": "Mössbauer parameters", "of": {"nucleus": "197Au"}, "method": {"name": "r²SCAN", "program": "dft", "known_error": "Those of linear gold(I) were 11 to 38% too small, and those of square-planar gold(III) up to 1.9 mm/s off, most of all where the measured one is near zero. These runs use the DFT code's usual PAW data, as the ground state did."}, "notes": ["The hyperfine field rests on the calculated magnetic order, leaves out its orbital and dipolar parts, which can be as large, and isn't given as a value. It has hardly been tested at this nucleus, and may be several times off.", "Spin–orbit coupling is left out, which can move the gradients at and beside Eu and Au. In our tests it moved some heavy elements' by next to nothing, and Bi's in Bi₂Se₃ by over half.", "The gradients are those of the magnetic state, whose order, uneven filling of the orbitals or slight distortion can give a site a gradient or an asymmetry that the structure's symmetry forbids.", "The line was fitted to shifts from −1.47 to +2.45 mm/s, so one outside that range may be further off.", "The remaining notes are on the crystal's structure and ground state.", "r²SCAN puts Eu's filled 4f levels too high, which narrows the gap of a compound of divalent Eu or closes it, and its volume can be 5% too small.", "r²SCAN can choose the wrong magnetic order in a metal."], "caution": "The crystal's structure or ground state is in some doubt; see the notes after the results.", "structure": {"cell": {"a": 4.851, "b": 8.064, "c": 6.168}, "sites": [["Ba", "2a", 0, 0.0698, 0], ["Eu", "2a", 0, 0.564, 0.2186], ["Au", "2a", 0, 0.2357, 0.5019], ["Au", "2a", 0, 0.6865, 0.7188]], "relaxed_in": "r²SCAN", "starting_structure": "a calculated one from the Open Quantum Materials Database"}, "values": {"sites": {"Au1": {"isomer_shift_mm_per_s": null, "quadrupole_splitting_mm_per_s": -1.45, "Vzz_1e21_V_per_m2": -12.5, "asymmetry": 0.76, "Vzz_axis": "along a", "contact_hyperfine_field_T": null}, "Au2": {"isomer_shift_mm_per_s": null, "quadrupole_splitting_mm_per_s": 1.18, "Vzz_1e21_V_per_m2": 11.1, "asymmetry": 0.25, "Vzz_axis": "at 89° to its shortest bond (to Au)", "contact_hyperfine_field_T": null}}}, "ground_state": {"method": "r²SCAN", "program": "dft", "energy_above_hull_meV_per_atom": 14, "magnetic_order": "antiferromagnetic", "kind_of_order_is_decided_in_this_method": false}, "notes_on_the_results": {"notes": ["The parameters are for atoms at rest. Velocities are for the γ ray of 77.3 keV. The splitting has the sign of eQVzz, for the ground level's tabulated quadrupole moment Q of +547 mb (Stone, IAEA, INDC(NDS)-0833, 2021). A site's number counts its element's sites in the structure's order.", "At Au1 the isomer shift comes out as +7.05 mm/s.", "At Au1 the calculation gives a contact hyperfine field of size 49.4 T.", "At Au2 the isomer shift comes out as +6.91 mm/s.", "At Au2 the calculation gives a contact hyperfine field of size 66.1 T.", "By Löwdin's projections in the DFT code, Au1's d orbitals hold 9.68 electrons, and dxy + dx²−y² − (dxz + dyz)/2 − dz² is 0.00, with z along the axis of Vzz; Au2's d orbitals hold 9.68 electrons, and dxy + dx²−y² − (dxz + dyz)/2 − dz² is −0.01, with z along the axis of Vzz. These counts move charge from anions to cations, so they compare only between sites with like neighbours, and to about 0.03 electron. A positive imbalance makes Vzz more positive, but uneven p orbitals, which aren't counted, often outweigh it.", "The isomer shift is against a source in Pt, from the density at the nucleus by a straight line that is fitted to the measured shifts of 12 sites. It misses those by nearly a fifth of their range, so the shift isn't given as a value.", "The remaining notes are on the crystal's structure and ground state.", "The magnetic order is undecided, since the lowest states are too close to rank with confidence.", "Spin–orbit coupling takes the ground state's density of states at the Fermi level from 0.66 to 0.81 per eV per atom."]}, "run_times": {"this_property": ["r²SCAN single point with electric field gradients (16 atoms, 384 k-points, spin-polarised): 6.3 min on 16 vCPUs (Intel Xeon).", "r²SCAN single point with electric field gradients on a coarser k-mesh as a check (16 atoms, 210 k-points, spin-polarised): 4.1 min on 16 vCPUs (Intel Xeon).", "r²SCAN single point (16 atoms, 192 k-points, spin-polarised): 1.8 min on 16 vCPUs (Intel Xeon).", "Together these used 3.3 vCPU-hours."]}}